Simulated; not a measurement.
{"title": "Selective deposition: a molecule's loss from a full layer of SiPh(OMe)₃ [trimethoxy(phenyl)silane] on bare W(110), by H₂O [water]", "notation": "A star marks what is bound to the surface. Where an atom or a bond is called the face's, it may be the layer's.", "scope": "Only a few sorts of loss were searched, and “the by-product” is whatever leaves the layer. The co-reactant has to react within the layer. Any that splits elsewhere on the metal and diffuses in is left out. No other isomer of what leaves was searched.", "series": [{"series": "Selective deposition: a molecule's loss from a layer of SiPh(OMe)₃ [trimethoxy(phenyl)silane] on each surface, by H₂O [water]", "what_changes": "the surface"}, {"series": "Selective deposition: a molecule's loss from a layer of each inhibitor on bare W(110), by H₂O [water]", "what_changes": "the inhibitor"}, {"series": "Selective deposition: a molecule's loss from a layer of SiPh(OMe)₃ [trimethoxy(phenyl)silane] on bare W(110), by each co-reactant", "what_changes": "the co-reactant"}], "method": {"slab": "The slab was cut from the bulk crystal, with 4 atomic layers. The lowest 2 are held at the bulk's places. Its pattern was then repeated in a wider cell. It carries a layer of SiC₉H₁₃O₃ from SiPh(OMe)₃, held by C–W and O–W bonds (SiPh(OMe)₃ → SiC₉H₁₃O₃* + ½ H₂), with 2 in the cell, or 1.3 per nm². Learned potentials proposed that packing, and it's full by our own criterion. For each sort of loss up to three molecules were tried, from the half that the potential finds better held (or the nearest pairs, for a disulfide), and the easiest is given. A weaker one may go sooner, and the last ones later. For this record DFT relaxed all but the 42 held atoms of the slab's 136 (W₈₄Si₂C₁₈H₂₆O₆), in a periodic cell of 12.94 by 12.94 Å at 118° (1.48 nm²) that is 27.5 Å high.", "dft": "Plane-wave PAW DFT, with a cutoff of 540 eV (around which the plane waves fade out), a 2×2 mesh of k-points shifted from Γ by 0.5 and 0.5 of a step, Gaussian smearing of 0.2 eV and a dipole correction. Each gas is one molecule in a box, at the same cutoff. Structures were converged on r²SCAN+rVV10's own forces, to 0.03 eV/Å unless a doubt says otherwise, by our optimiser, in which a learned potential only chooses the next point. Each energy is then a single point with a search for lower electronic states, magnetic ones included. The values in optB88-vdW, rev-vdW-DF2 and RPBE are such single points on r²SCAN+rVV10's structures, and not those methods' own minima or saddles. RPBE has no dispersion term, so can put a state that dispersion binds, as it does a large adsorbed molecule, far too high.", "search_for_poses": "The bound state is the lowest unreacted one that the searches for reactions met, so only places near the reacting sites were tried.", "search_for_reactions": "The sorts of reaction were chosen by rule, from the molecule's groups and the face's sites. Each was searched with the potential PET-MAD (PET-MAD-S 1.6, learned from r²SCAN without spin), with D3(BJ) added, from many docked starts at a few sites of each kind, by climbing from half-made bonds and by driving them. DFT followed the likeliest paths of the likeliest sorts, going by their tops and by how firmly their products are held. A product is its own path's, and a lower one may lie at another site. A saddle has a negative curvature in DFT, and was followed down on both sides. No barrier was searched for between the gas, the bound state and a path's own start. A lower path, or another reaction altogether, may exist.", "warnings": "The optimiser's points go through the program's interface for dynamics, which can warn of a trajectory's energy whenever the search jumps to an unrelated structure. A real change of electronic state at a given structure shows against its single point, and is then listed as a doubt.", "states": "All of these are r²SCAN+rVV10's, unless a key names another method. An atom's number is its place in the cell, and a bonded neighbour is any atom within about 1.3 times the sum of the covalent radii, which at a saddle can be a mere contact. Energies count from the surface before the step, with any arriving gas far away. An imaginary wavenumber is from DFT's curvature along a direction that the optimiser's model gave, so its size is a lower limit. Where a molecule has no bound empty level, its LUMO is a state of its box. A d band's centre is taken from 10 eV below the Fermi level to 5 eV above. The dipole is the whole cell's, and is positive where its positive end is on top. Lists of vibrations hold the other atoms still, and so can give a smaller imaginary one. Positions are those of the molecule and the atoms that hold it, with the vacuum along +z."}, "known_errors": ["This method's transition states missed our check against measurements: r²SCAN+rVV10 put 18 of 19, mostly of small molecules on silicon and metals, lower against the gas than experiments do, and was off by 0.38 eV on average (76% of their mean size, or 3.7 decades in a rate at 250 °C), and rev-vdW-DF2 by 0.30 eV (59%). A second check judged r²SCAN+rVV10's mean errors by pass marks that we fixed beforehand. Its measurements are mostly of small molecules, and its desorptions mostly of weakly bound ones, near 200 K. The 55 free-energy barriers to desorption from metals were 22% off, mostly too high, which passes, but is no better than guessing one value for all (rev-vdW-DF2 was 30% off, mostly too low, and misses). Without Au and Ag r²SCAN+rVV10's error is 32%, which would miss. The 31 on bare oxides and graphite were 18% off, which passes (rev-vdW-DF2 was 29% off, and misses). The 20 prefactors of desorption were 1.5 decades off, mostly too high, which only just passes, but is no better than guessing one value for all. The 16 free-energy barriers to a first reaction on metals were 26% off, mostly too low, which misses (rev-vdW-DF2 was 26% off, mostly too low, and misses). The 14 free-energy barriers to a layer's decomposition on metals were 51% off, mostly too high, which misses, and is no better than guessing one value for all (rev-vdW-DF2 was 50% off, and misses). The worst was four times too high, in a perfect layer that left its fragments no free site, and 3 more layers gave no value. The 10 chances that a precursor reacts at a collision were 4.2 decades off, too high in 8, which misses, and is no better than guessing one value for all (rev-vdW-DF2 was 4.0 decades off, too high in 8, and misses). About half of those references are our estimates from the dose that saturates a face, whereas the calculation is for its best site. The 12 chances that H₂ or CH₄ reacts at a collision with a metal were 1.6 decades off, too high in 12, which passes (rev-vdW-DF2 was 1.0 decades off, too high in 10, and passes). The 43 full layers' densities were 27% off, which misses. On metals the outcome was right for 42 of 43 molecules that react on heating, and 18 of 27 that leave whole, which misses. Another 5 of its slowest cases hadn't ended. No rate was checked for a precursor of Mo, Ru or Hf, on a native oxide, or for any precursor on a layer.", "Outside the rates, energies are electronic ones, extrapolated to no smearing, with no zero-point, thermal or entropy terms and no spin–orbit coupling. They hold for this slab and coverage, and the slab's size wasn't varied for this case.", "The layer is one small, perfect patch, and its neighbours' rearranging adds noise to every energy. A molecule beside a gap, a step or an earlier loss may go much sooner. One that has made further bonds to the face or to its neighbours, which this layer leaves out, may go much later.", "These are calculated steps on ideal slabs, and no forecast of whether or where a film grows, even where the methods agree. A rule that we built on such steps called 22 of 50 published cases of selective deposition rightly (44%), where always saying “no selectivity” gets 25."], "doubts": ["Some of these results are doubtful; see the notes after them."], "binding": {"value": {"quantity": "adsorption energy, which is negative where it binds. With its sign turned it's the barrier to desorption, if none lies in the way of adsorption", "eV": {"r²SCAN+rVV10": -0.92, "optB88-vdW": -0.84, "rev-vdW-DF2": -0.79, "RPBE": -0.26}, "agreement": "The slab's 3 methods with dispersion agree on the sign, and span 0.13 eV, or 14% of r²SCAN+rVV10's value. RPBE, without dispersion, has the same sign as r²SCAN+rVV10."}, "held_by": "1 bond between its O and the face's W and 1 hydrogen bond between its H and the face's O", "shortest_distances_Å": {"its O to the face's W": 2.3, "its H to the face's O": 1.85}, "states": {"the surface alone": {"bonded_neighbours_Å": {"W75": "10 W at 2.66 to 3.21", "O133": "C132 1.43, Si111 1.73, W76 2.17"}, "bader_charges_e": {"W75": -0.09, "O133": -1.4}, "work_function_eV": 3.05, "d_band_centres_from_the_fermi_level_eV": {"W75": -0.2}, "dipole_e_Å": 1.64}, "the free molecule": {"bonded_neighbours_Å": {"O137": "H138 0.96, H139 0.96", "H139": "O137 0.96"}, "bader_charges_e": {"O137": -1.13, "H139": 0.57}, "homo_lumo_gap_eV": {"r²SCAN+rVV10": 7.22}}, "the bound molecule": {"bonded_neighbours_Å": {"W75": "O137 2.30, 10 W at 2.67 to 3.23", "O133": "C132 1.43, Si111 1.75, W72 2.31", "O137": "H138 0.97, H139 0.98, W75 2.30", "H139": "O137 0.98"}, "bader_charges_e": {"W75": 0.19, "O133": -1.39, "O137": -1.23, "H139": 0.62, "sum over the atoms from the gas": 0.0}, "work_function_eV": 3.08, "dipole_e_Å": 1.62}}, "vibrations": {"method": "r²SCAN+rVV10, harmonic, with imaginary wavenumbers written as negative", "moving_atoms": "H2O2", "zero_point_energy_less_the_reactants_eV": 0.1, "wavenumbers_per_cm": [3656, 3426, 1591, 820, 785, 601, 535, 408, 360, 275, 181, 128]}, "positions_Å": "W72 -5.22 0.48 12.73; W75 -2.50 -1.11 12.71; Si111 -3.93 1.92 14.83; C132 -5.75 -0.01 16.05; O133 -4.88 0.46 15.01; O137 -2.60 -1.18 15.01; H138 -1.80 -0.66 15.23; H139 -3.36 -0.59 15.17"}, "reactions": [{"sort": "the group's replacement by the co-reactant", "equation": "C₉H₁₃O₃Si* + H₂O → SiPh(OMe)₃ + OH*", "reacting_bonds": {"where_the_path's_search_began": "at a W atom bonded to three C and ten W, for the first molecule that was tried", "bonds_to_form": ["H138–C88"], "bonds_to_break": ["O137–H138"], "pairs_that_the_search_drew_together": ["O137–W81"], "bonds_free_to_break_or_stay": ["C86–W64", "C86–W84", "C87–W84", "C88–W80", "C88–W81", "C88–W84", "C89–W81", "C90–W64", "C90–W81", "C91–W64", "O102–W69", "O107–W65"]}, "outcome": "One saddle was found on the path.", "doubts": ["Some of these results are doubtful; see the notes after them."], "values": [{"quantity": "barrier, from the bound molecule to the highest saddle", "eV": {"r²SCAN+rVV10": 0.87, "optB88-vdW": 0.91, "rev-vdW-DF2": 0.84, "RPBE": 1.01}, "agreement": "The slab's 3 methods with dispersion span 0.07 eV, or 8% of r²SCAN+rVV10's value."}, {"quantity": "energy of the highest saddle, from the reactants apart", "eV": {"r²SCAN+rVV10": -0.04, "optB88-vdW": 0.06, "rev-vdW-DF2": 0.05, "RPBE": 0.76}, "agreement": "The slab's 3 methods with dispersion disagree on the sign, and span 0.10 eV, about a value near zero. RPBE, without dispersion, has the opposite sign to r²SCAN+rVV10."}, {"quantity": "reaction energy with all the products on the surface, from the reactants apart", "eV": {"r²SCAN+rVV10": -1.57, "optB88-vdW": -1.45, "rev-vdW-DF2": -1.38, "RPBE": -0.68}, "agreement": "The slab's 3 methods with dispersion agree on the sign, and span 0.19 eV, or 12% of r²SCAN+rVV10's value. RPBE, without dispersion, has the same sign as r²SCAN+rVV10."}, {"quantity": "reaction energy with the by-product in the gas, from the reactants apart", "eV": {"r²SCAN+rVV10": 2.13, "optB88-vdW": 1.53, "rev-vdW-DF2": 1.72, "RPBE": -0.84}, "agreement": "The slab's 3 methods with dispersion agree on the sign, and span 0.60 eV, or 28% of r²SCAN+rVV10's value. RPBE, without dispersion, has the opposite sign to r²SCAN+rVV10."}, {"quantity": "desorption energy of the by-product, which includes the surface's relaxation afterwards, with no barrier searched for", "eV": {"r²SCAN+rVV10": 3.71, "optB88-vdW": 2.99, "rev-vdW-DF2": 3.11, "RPBE": -0.16}, "agreement": "The slab's 3 methods with dispersion agree on the sign, and span 0.72 eV, or 19% of r²SCAN+rVV10's value. RPBE, without dispersion, has the opposite sign to r²SCAN+rVV10."}], "states": [{"state": "the path's start", "is": "a minimum", "energy_eV": -0.23, "lengths_Å": {"H138–C88": 2.54, "O137–H138": 0.98, "O137–W81": 4.92, "C86–W64": 2.63, "C86–W84": 2.48, "C87–W84": 2.17, "C88–W80": 2.16, "C88–W81": 2.54, "C88–W84": 2.51, "C89–W81": 2.17, "C90–W64": 2.63, "C90–W81": 2.43, "C91–W64": 2.18, "O102–W69": 2.76, "O107–W65": 2.28}, "other_bonds_since_the_reactants": "W72–O133 and W75–O137 formed"}, {"state": "the saddle", "is": "a saddle", "energy_eV": -0.04, "lengths_Å": {"H138–C88": 1.64, "O137–H138": 1.12, "O137–W81": 4.16, "C86–W64": 2.6, "C86–W84": 2.47, "C87–W84": 2.17, "C88–W80": 2.25, "C88–W81": 2.52, "C88–W84": 2.55, "C89–W81": 2.16, "C90–W64": 2.6, "C90–W81": 2.42, "C91–W64": 2.18, "O102–W69": 2.81, "O107–W65": 2.28}, "angles_deg": {"O137–H138–C88": 166, "W80–C88–H138": 67, "W81–C88–H138": 110, "W84–C88–H138": 129}, "imaginary_wavenumber_per_cm": 484, "bonded_neighbours_Å": {"W64": "C91 2.18, C86 2.60, C90 2.60, 10 W at 2.74 to 3.21", "W65": "O107 2.28, 10 W at 2.74 to 3.20", "W69": "10 W at 2.67 to 3.17", "W80": "C88 2.25, 10 W at 2.68 to 3.19", "W81": "C89 2.16, C90 2.42, C88 2.52, 10 W at 2.74 to 3.17", "W84": "C87 2.17, C86 2.47, C88 2.55, 10 W at 2.70 to 3.18", "C86": "H92 1.09, C87 1.45, C91 1.47, W84 2.47, W64 2.60", "C87": "H93 1.08, C86 1.45, C88 1.47, W84 2.17", "C88": "C87 1.47, C89 1.47, W80 2.25, W81 2.52, W84 2.55", "C89": "H94 1.08, C90 1.44, C88 1.47, W81 2.16", "C90": "H95 1.10, C89 1.44, C91 1.48, W81 2.42, W64 2.60", "C91": "C86 1.47, C90 1.48, Si85 1.79, W64 2.18", "O102": "C101 1.44, Si85 1.64", "O107": "C106 1.44, Si85 1.68, W65 2.28", "O137": "H139 0.97, H138 1.12, W75 2.40", "H138": "O137 1.12"}, "bader_charges_e": {"W64": 0.32, "W65": 0.2, "W69": 0.09, "W80": 0.35, "W81": 0.41, "W84": 0.37, "C86": -0.21, "C87": -0.23, "C88": -0.57, "C89": -0.24, "C90": -0.24, "C91": -1.07, "O102": -1.41, "O107": -1.42, "O137": -1.21, "H138": 0.51}, "work_function_eV": 3.02, "dipole_e_Å": 1.67, "other_bonds_since_the_reactants": "W72–O133 and W75–O137 formed"}, {"state": "the path's end", "is": "a minimum", "energy_eV": -1.57, "lengths_Å": {"H138–C88": 1.09, "O137–H138": 2.27, "O137–W81": 3.84, "C86–W64": 2.53, "C86–W84": 2.48, "C87–W84": 2.2, "C88–W80": 2.54, "C88–W81": 2.98, "C88–W84": 2.49, "C89–W81": 2.27, "C90–W64": 2.53, "C90–W81": 2.42, "C91–W64": 2.15, "O102–W69": 2.99, "O107–W65": 2.3}, "bonded_neighbours_Å": {"W64": "C91 2.15, C86 2.53, C90 2.53, 10 W at 2.74 to 3.19", "W65": "O107 2.30, 10 W at 2.74 to 3.20", "W69": "10 W at 2.65 to 3.17", "W80": "O137 2.20, C88 2.54, 10 W at 2.70 to 3.19", "W81": "C89 2.27, C90 2.42, 10 W at 2.71 to 3.17", "W84": "C87 2.20, C86 2.48, C88 2.49, 10 W at 2.67 to 3.22", "C86": "H92 1.10, C87 1.44, C91 1.48, W84 2.48, W64 2.53", "C87": "H93 1.08, C86 1.44, C88 1.44, W84 2.20", "C88": "H138 1.09, C87 1.44, C89 1.47, W84 2.49, W80 2.54", "C89": "H94 1.08, C90 1.45, C88 1.47, W81 2.27", "C90": "H95 1.09, C89 1.45, C91 1.48, W81 2.42, W64 2.53", "C91": "C86 1.48, C90 1.48, Si85 1.79, W64 2.15", "O102": "C101 1.43, Si85 1.64", "O107": "C106 1.44, Si85 1.68, W65 2.30", "O137": "H139 0.97, W75 2.12, W80 2.20", "H138": "C88 1.09"}, "bader_charges_e": {"W64": 0.35, "W65": 0.2, "W69": 0.06, "W80": 0.41, "W81": 0.33, "W84": 0.33, "C86": -0.25, "C87": -0.21, "C88": -0.24, "C89": -0.2, "C90": -0.25, "C91": -1.06, "O102": -1.41, "O107": -1.42, "O137": -1.21, "H138": 0.04}, "work_function_eV": 2.97, "dipole_e_Å": 1.71, "other_bonds_since_the_reactants": "W72–O133, W75–O137 and W80–O137 formed"}, {"state": "the surface after the step", "is": "a minimum", "lengths_Å": {"O137–W81": 3.85}, "bonded_neighbours_Å": {"W64": "10 W at 2.68 to 3.13", "W65": "10 W at 2.68 to 3.12", "W69": "10 W at 2.64 to 3.13", "W80": "O137 2.13, 10 W at 2.69 to 3.16", "W81": "10 W at 2.66 to 3.16", "W84": "10 W at 2.67 to 3.18", "O137": "H139 0.97, W80 2.13, W75 2.17"}, "bader_charges_e": {"W64": -0.09, "W65": -0.07, "W69": -0.05, "W80": 0.29, "W81": -0.03, "W84": -0.08, "O137": -1.22}, "work_function_eV": 3.66, "dipole_e_Å": 1.13, "other_bonds_since_the_reactants": "W72–O133, W75–O137 and W80–O137 formed"}, {"state": "the leaving gas", "is": "a molecule of SiC₉H₁₄O₃", "lengths_Å": {"H138–C88": 1.08}, "bonded_neighbours_Å": {"C86": "H92 1.09, C87 1.39, C91 1.40", "C87": "H93 1.08, C86 1.39, C88 1.39", "C88": "H138 1.08, C87 1.39, C89 1.39", "C89": "H94 1.08, C90 1.39, C88 1.39", "C90": "H95 1.08, C89 1.39, C91 1.40", "C91": "C90 1.40, C86 1.40, Si85 1.85", "O102": "C101 1.42, Si85 1.63", "O107": "C106 1.42, Si85 1.63", "H138": "C88 1.08"}, "bader_charges_e": {"C86": -0.03, "C87": -0.02, "C88": -0.01, "C89": -0.01, "C90": -0.01, "C91": -0.73, "O102": -1.41, "O107": -1.42, "H138": 0.02}, "homo_lumo_gap_eV": {"r²SCAN+rVV10": 5.14}}], "vibrations_at_its_top": {"method": "r²SCAN+rVV10, harmonic, with imaginary wavenumbers written as negative", "moving_atoms": "C9H15O4Si", "zero_point_energy_less_the_reactants_eV": -0.02, "wavenumbers_per_cm": [3700, 3148, 3146, 3133, 3106, 3093, 3067, 3065, 3061, 3042, 3003, 2989, 2972, 2940, 1534, 1499, 1496, 1494, 1478, 1476, 1467, 1457, 1452, 1442, 1404, 1383, 1315, 1299, 1269, 1234, 1204, 1203, 1193, 1181, 1172, 1167, 1163, 1107, 1100, 1055, 1030, 1023, 978, 962, 928, 882, 857, 847, 818, 759, 723, 702, 681, 674, 653, 624, 574, 566, 548, 519, 507, 427, 351, 332, 320, 308, 289, 272, 262, 241, 239, 228, 207, 184, 176, 171, 159, 155, 146, 131, 120, 116, 105, 83, 68, 42, -487]}, "positions_Å": {"the saddle": "W64 2.31 3.82 12.76; W65 2.11 6.59 12.74; W69 4.80 4.96 12.68; W75 -2.46 -1.14 12.67; W80 -0.01 -0.04 12.64; W81 -0.22 2.72 12.68; W84 2.49 1.08 12.71; Si85 2.82 5.10 15.64; C86 2.79 2.31 14.83; C87 2.05 1.07 14.83; C88 0.62 1.13 14.45; C89 -0.09 2.37 14.81; C90 0.66 3.61 14.76; C91 2.12 3.61 14.92; H92 3.82 2.28 15.20; H93 2.44 0.22 15.37; H94 -1.02 2.33 15.36; H95 0.14 4.51 15.11; C96 1.42 4.71 17.90; O97 2.60 5.19 17.27; H98 1.61 4.67 18.98; H99 0.57 5.38 17.72; H100 1.16 3.71 17.55; C101 4.96 6.46 16.08; O102 4.45 5.28 15.45; H103 4.39 6.70 16.98; H104 4.92 7.30 15.37; H105 5.99 6.27 16.36; C106 1.62 7.57 15.82; O107 2.05 6.45 15.02; H108 0.57 7.77 15.59; H109 1.75 7.34 16.88; H110 2.21 8.44 15.54; O137 -1.40 -0.68 14.77; H138 -0.51 0.01 14.79; H139 -1.05 -1.54 15.01", "the surface after the step": "W64 2.29 3.81 12.65; W65 2.12 6.56 12.64; W69 4.77 4.93 12.61; W75 -2.47 -1.18 12.66; W80 -0.01 0.04 12.69; W81 -0.23 2.73 12.61; W84 2.48 1.09 12.64; O137 -1.23 -0.56 14.33; H139 -0.93 -1.34 14.82"}, "notes_on_the_results": {"doubts": ["The path's start lies 0.69 eV above the adsorbed complex. No path up to it was converged, so a higher saddle may lie there.", "In the saddle the molecule comes within 2.8 Å of its periodic image, so the values are those of a crowded layer."]}}], "rates": {"about": "Rates are by transition-state theory, from each named method's energies on r²SCAN+rVV10's structures, with a value for each temperature. The spread is the range of the methods' logarithms. rev-vdW-DF2 and optB88-vdW are close kin, so their agreement shows little. Gases are ideal, with their translation, rigid rotation, symmetry number and spin. Calculated vibrations are r²SCAN+rVV10's harmonic ones, of the whole molecule and of the surface's light atoms that it engages. A small imaginary one counts as real, and any under 50 cm⁻¹ is raised to that. Every site is taken to cover 0.2 nm², to match the calculated one, to ignore its neighbours and to trap each molecule that strikes it while it's empty. Desorption follows from that by detailed balance. “At once” marks a constant over kT/h, about 10¹³ s⁻¹, where this theory fails and no spread is given. A reaction's rate is how fast an unreacted site is converted for good, if that were its only reaction. A layer's group that leaves as a molecule counts as lost only once it's in the gas. The rate includes the wait for a molecule, so it can't exceed the collisions, and methods that all reach that limit may still differ on the barrier. Tunnelling, other conformers and a weakly bound molecule's free gliding are left out, so the spread isn't the whole error. These are single steps on an ideal face, and not rates of growth.", "celsius": [150, 250, 350, 450], "gas_pressure_Pa": 10, "log10_collisions_with_a_site_per_second": [4.8, 4.7, 4.7, 4.7], "the_whole_molecule": {"vibrations": "calculated", "entropy_of_adsorption_J_per_mol_K_at_250_C_and_1_bar": -149, "desorption": {"log10_prefactor_per_second_at_250_C": 16.3, "arrhenius_activation_energy_eV_at_250_C": {"r²SCAN+rVV10": 0.81, "rev-vdW-DF2": 0.69, "optB88-vdW": 0.74}, "log10_rate_constant_per_second": {"r²SCAN+rVV10": [6.6, 8.5, 9.7, 10.6], "rev-vdW-DF2": [8.1, 9.7, 10.8, 11.5], "optB88-vdW": [7.4, 9.2, 10.3, 11.1], "spread": [1.5, 1.2, 1.1, 0.9]}}, "log10_share_of_sites_taken_if_it_did_not_react": {"r²SCAN+rVV10": [-1.8, -3.7, -5.0, -5.9], "rev-vdW-DF2": [-3.3, -5.0, -6.1, -6.8], "optB88-vdW": [-2.7, -4.4, -5.6, -6.4], "spread": [1.5, 1.3, 1.1, 0.9]}}, "reactions": [{"equation": "C₉H₁₃O₃Si* + H₂O → SiPh(OMe)₃ + OH*", "vibrations": "calculated", "over_its_transition_state_from_the_bound_molecule": {"log10_prefactor_per_second_at_250_C": 12.6, "arrhenius_activation_energy_eV_at_250_C": {"r²SCAN+rVV10": 0.75, "rev-vdW-DF2": 0.72, "optB88-vdW": 0.79}, "log10_rate_constant_per_second": {"r²SCAN+rVV10": [3.7, 5.4, 6.5, 7.4], "rev-vdW-DF2": [4.0, 5.7, 6.8, 7.6], "optB88-vdW": [3.2, 5.0, 6.3, 7.1], "spread": [0.8, 0.7, 0.5, 0.5]}}, "log10_reverse_rate_constant_per_second": {"r²SCAN+rVV10": [-3.7, -0.5, 1.7, 3.3], "rev-vdW-DF2": [-2.6, 0.4, 2.4, 3.9], "optB88-vdW": [-3.6, -0.4, 1.8, 3.4], "spread": [1.1, 0.9, 0.7, 0.6]}, "desorption_of_its_by_product": {"log10_prefactor_per_second_at_250_C": 22.4, "arrhenius_activation_energy_eV_at_250_C": {"r²SCAN+rVV10": 3.73, "rev-vdW-DF2": 3.13, "optB88-vdW": 3.01}, "log10_rate_constant_per_second": {"r²SCAN+rVV10": [-22.0, -13.5, -7.7, -3.6], "rev-vdW-DF2": [-14.9, -7.7, -2.9, 0.5], "optB88-vdW": [-13.4, -6.6, -1.9, 1.4], "spread": [8.6, 6.9, 5.8, 5.0]}}, "log10_chance_that_a_colliding_molecule_reacts_before_it_leaves": {"r²SCAN+rVV10": [-21.2, -16.1, -12.6, -10.1], "rev-vdW-DF2": [-16.4, -12.1, -9.3, -7.3], "optB88-vdW": [-14.1, -10.3, -7.8, -6.0], "spread": [7.1, 5.8, 4.8, 4.1]}, "log10_rate_per_site_per_second": {"r²SCAN+rVV10": [-22.0, -13.5, -8.1, -5.5], "rev-vdW-DF2": [-14.9, -7.9, -4.6, -2.6], "optB88-vdW": [-13.4, -6.6, -3.1, -1.3], "spread": [8.6, 6.9, 5.0, 4.2]}}]}, "notes_on_the_results": {"doubts": ["The layer is crowded, in that its weakest molecule gains 0.8 eV less than a lone one in r²SCAN+rVV10. Any one molecule's loss can relieve that, so a fast loss may only thin the layer.", "Of the layer's molecules, 1 broke further as it was packed. Only the others were tried, and the best held of those where the better-held half has none.", "The face has rearranged under the bound molecule, in that 1 of its W–O bonds parted. The binding includes that, and no barrier to it was searched for."]}, "run_times": ["r²SCAN+rVV10 relaxation, with the learned potential PET-MAD choosing the steps, 6 runs (112 to 139 atoms): 307 to 1,890 s each on 16 vCPUs (Intel Xeon).", "r²SCAN+rVV10 single point, with a search for lower electronic states, 9 runs (112 to 139 atoms): 1,110 to 4,127 s each on 16 vCPUs (AMD EPYC, Intel Xeon).", "r²SCAN+rVV10 relaxation of a molecule in the DFT code, with the learned potential PET-MAD choosing the steps (3 atoms): 14 s on 8 vCPUs (AMD EPYC).", "r²SCAN+rVV10 single point of a molecule in the DFT code, with a search for lower electronic states (3 atoms): 15 s on 8 vCPUs (AMD EPYC).", "search for the step's paths with the learned potential PET-MAD and D3(BJ) (139 atoms): 4,124 s on 32 vCPUs (Intel Xeon).", "r²SCAN+rVV10 search for saddles and their ends in the DFT code, with the learned potential PET-MAD choosing the steps (139 atoms): 4,393 s on 16 vCPUs (AMD EPYC).", "r²SCAN+rVV10 relaxation of a molecule in the DFT code, with the learned potential PET-MAD choosing the steps (27 atoms): 132 s on 16 vCPUs (Intel Xeon).", "r²SCAN+rVV10 single point of a molecule in the DFT code, with a search for lower electronic states (27 atoms): 156 s on 16 vCPUs (Intel Xeon).", "anneals by molecular dynamics, and relaxations with a learned potential, and not DFT (112 atoms): 75 s on one shared H100.", "rev-vdW-DF2 single point of a molecule in the DFT code, with a search for lower electronic states (3 atoms): 9 s on 8 vCPUs (AMD EPYC).", "optB88-vdW single point of a molecule in the DFT code, with a search for lower electronic states (3 atoms): 16 s on 8 vCPUs (AMD EPYC).", "RPBE single point of a molecule in the DFT code, with a search for lower electronic states (3 atoms): 6 s on 8 vCPUs (AMD EPYC).", "rev-vdW-DF2 single point of a molecule in the DFT code, with a search for lower electronic states (27 atoms): 50 s on 16 vCPUs (Intel Xeon).", "optB88-vdW single point of a molecule in the DFT code, with a search for lower electronic states (27 atoms): 39 s on 16 vCPUs (AMD EPYC).", "RPBE single point of a molecule in the DFT code, with a search for lower electronic states (27 atoms): 74 s on 16 vCPUs (Intel Xeon).", "rev-vdW-DF2 single point, with a search for lower electronic states (136 atoms): 1,561 s on 16 vCPUs (Intel Xeon).", "optB88-vdW single point, with a search for lower electronic states (136 atoms): 1,430 s on 16 vCPUs (Intel Xeon).", "RPBE single point, with a search for lower electronic states (136 atoms): 672 s on 16 vCPUs (AMD EPYC).", "rev-vdW-DF2 single points on 4 structures in the DFT code, with a search for lower electronic states (139 atoms): 4,018 s on 16 vCPUs (Intel Xeon).", "optB88-vdW single points on 4 structures in the DFT code, with a search for lower electronic states (139 atoms): 2,234 s on 16 vCPUs (AMD EPYC).", "RPBE single points on 4 structures in the DFT code, with a search for lower electronic states (139 atoms): 2,162 s on 16 vCPUs (Intel Xeon).", "r²SCAN+rVV10 force constants by finite differences in the DFT code, 12 runs (27 to 139 atoms): 377 to 10,301 s each on 16 vCPUs (AMD EPYC, Intel Xeon).", "r²SCAN+rVV10 force constants by finite differences in the DFT code (3 atoms): 57 s on 8 vCPUs (AMD EPYC)."]}